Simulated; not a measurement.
{"formula": "U2Ru3Si5", "space_group": "C2/c", "property": "altermagnetism and spin splitting", "method": {"name": "r²SCAN", "program": "dft", "known_error": "Its classing of a given order agreed with a second analysis for all 137 antiferromagnets in our tests, so it is as sure as the calculated order and structure."}, "notes": ["These values belong to the calculated collinear order, which may well not be the real one, and another order would have others.", "The values leave out spin–orbit coupling.", "The remaining notes are on the crystal's structure and ground state.", "A partly filled 5f shell has several states in r²SCAN, and a calculation can end in one that is up to 0.1 eV per atom above the lowest, with another gap and another ranking of the magnetic orders. In our tests, r²SCAN's volumes for metals with moments on uranium ran from 4% too small to 7% too large.", "The moments on uranium are the spins alone, without the orbital moment, which opposes the spin and is usually as large or larger. The real moments on uranium, and their order, may be quite different, and in many such metals they vanish.", "DFT can miss strong correlation in the 5f bands of uranium, so the real states at the Fermi level may be quite different.", "r²SCAN can give a metal moments that are too large, or that the real one lacks, and can choose the wrong order."], "values": {"is_altermagnet": false, "largest_spin_moment_within_a_sphere_μB": 2.12, "best_other_order_less_best_altermagnet_meV_per_magnetic_atom": -15}, "structure": {"cell": {"a": 11.121, "b": 11.883, "c": 5.693, "beta": 119.15}, "sites": [["U", "8f", 0.2299, 0.1363, 0.2383], ["Ru", "4e", 0, 0.4998, 0.25], ["Ru", "8f", 0.0999, 0.145, 0.626], ["Si", "4e", 0, 0.0092, 0.25], ["Si", "4e", 0, 0.2831, 0.25], ["Si", "4e", 0, 0.7059, 0.25], ["Si", "8f", 0.1629, 0.4024, 0.1593]], "relaxed_in": "r²SCAN", "starting_structure": "a calculated one from the Materials Project"}, "ground_state": {"method": "r²SCAN", "program": "dft", "energy_above_hull_meV_per_atom": 0, "magnetic_order": "antiferromagnetic"}, "notes_on_the_results": {"notes": ["In the calculated order, spins are opposed in all of the U–U pairs at 3.88 Å and in all at 4.01 Å. The real crystal's pattern can be another.", "It isn't an altermagnet, since an inversion takes one spin's atoms to the other's, which makes the two spins' bands the same at every k-point. Of the orders that were searched, the best altermagnet lies 15 meV per U higher. That compares the best order of each sort on the structure and k-points of the search's rougher runs, and so leaves out what each gains by relaxing."]}}